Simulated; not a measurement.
{"formula": "CuCoMn4S8", "space_group": "F-43m", "property": "orbital make-up of the electronic states", "method": {"name": "r²SCAN, with Löwdin's projections of the states", "program": "our DFT code", "known_error": "In our tests on 61 crystals, our DFT code and VASP agreed within 0.05 eV on a centre and 1 point on a share nine times in ten, but another choice of orbitals often changes a share by 10 to 60% of itself, and typically moves a centre by 0.1 eV, or by 0.3 for an early metal's d and 0.7 for a metal's p."}, "notes": ["Our DFT code projects the states on free atoms' orbitals, made orthogonal by Löwdin's method, and our own script averages over energy, so counts and shares are approximate.", "A shell's centre is the mean energy of the middle 80% of its filled states, over all its element's atoms, and its marks are the means around their 10% and 90% points. Its count includes its share of the bonds, so a formally empty shell has one too.", "Energies are from the Fermi level, and states are counted down to −12 eV, or −17 for S 3p. A shell may have gaps between its marks, so its centre is a mean and needn't be a level. Weight in a distant band can pull a mark far out, and the centre too.", "Densities of states are of both spins, and are converged to about 5%, except beside narrow peaks and in dips. Those at the Fermi level are averaged over about 0.1 eV, so beside a steep edge they take in its tail.", "The rest of the states lies in shells that aren't named, such as most elements' outer s, or in no orbital, as between the atoms. Most metals' empty p shells aren't projected on, so their neighbours' counts and shares take in part of that weight.", "The remaining notes are on the crystal's structure and ground state.", "Without a U, r²SCAN can turn an insulating sulfide or selenide with moments into a metal, as r²SCAN did GaV₄S₈ in our tests, though most such metals had no gap in HSE06 either.", "r²SCAN can give a metal moments that are too large, or that the real one lacks, and can choose the wrong order."], "structure": {"cell": {"a": 9.899}, "sites": [["Cu", "4a", 0, 0, 0], ["Co", "4c", 0.25, 0.25, 0.25], ["Mn", "16e", 0.6254, 0.6254, 0.6254], ["S", "16e", 0.38, 0.38, 0.38], ["S", "16e", 0.8687, 0.8687, 0.8687]], "relaxed_in": "r²SCAN", "starting_structure": "a calculated one, made by putting other elements into a structure from the Materials Project or the Crystallography Open Database and relaxing it with the learned potential PET-OMat"}, "values": {"filled_shells": {"Cu 3d": {"electrons_per_atom": 9.6, "centre_eV": -2.73, "lower_mark_eV": -4.6, "upper_mark_eV": -1.4}, "Co 3d": {"electrons_per_atom": 7.5, "centre_eV": -2.71, "lower_mark_eV": -5.0, "upper_mark_eV": -0.8}, "Mn 3d": {"electrons_per_atom": 5.2, "centre_eV": -3.66, "lower_mark_eV": -5.3, "upper_mark_eV": -1.7}, "S 3p": {"electrons_per_atom": 4.8, "centre_eV": -3.88, "lower_mark_eV": -6.0, "upper_mark_eV": -1.4}}, "states_at_the_fermi_level_per_eV_per_atom": 0.31, "mean_states_per_eV_per_atom_in_ranges_from_the_fermi_level": {"−1.5 to 0 eV": 0.42, "−0.3 to 0 eV": 0.34, "0 to 0.3 eV": 0.41, "0 to 1.5 eV": 0.49}, "shares_at_the_fermi_level_percent": {"S 3p": 47, "Mn 3d": 26, "Co 3d": 15, "Cu 3d": 5, "the rest": 6}, "states_at_the_fermi_level_per_eV_per_atom_of_its_element": {"Cu 3d": 0.23, "Co 3d": 0.67, "Mn 3d": 0.29, "S 3p": 0.26}}, "ground_state": {"method": "r²SCAN", "program": "our DFT code", "energy_above_hull_meV_per_atom": 5, "magnetic_order": "ferrimagnetic"}, "notes_on_the_results": {"notes": ["Within 1.5 eV of the Fermi level the density of states, per eV and atom and averaged over about 0.1 eV, is highest (1.02) at the lower end of that range. Within 1.5 eV of the Fermi level it is lowest (0.24) at −1.20 eV."]}, "run_times": {"this_property": ["Our DFT code, r²SCAN single point with density of states (14 atoms, 6×6×6 k-mesh, 12×12×12 k-mesh for the density of states, spin-polarised): 53 s on 16 vCPUs (AMD EPYC)."]}}